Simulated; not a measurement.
{"formula": "VO", "space_group": "R-3m", "property": "sound speeds, the Debye temperature, and rough estimates of the thermal conductivity", "method": {"name": "Christoffel's equation for sound, starting from the crystal as relaxed in vdW-DF-cx", "program": "VASP 6.6.1", "run_in": "vdW-DF-cx", "by_quantity": ["Debye temperature, longitudinal speed of sound, transverse speed of sound: vdW-DF-cx, from the elastic constants"], "in_general": "The elastic constants, from strained cells in the ground state's own method, give the speeds and the Debye temperature. Cahill's model gives the conductivity of a glass, and Slack's formula a rough one for the crystal, with no scattering calculated and the anharmonicity guessed from Poisson's ratio. In our test on 51 measured crystals, with r²SCAN's elastic constants, Slack's was typically off by a factor of 2.6, either way. The ground state's own program gives the stresses. Our own scripts fit the elastic constants to them, and apply the published formulas.", "caveats": ["Real VO has many of both its V and its O sites empty. This is the ideal structure, with none empty."]}, "values": {"longitudinal_sound_speed_of_a_polycrystal_in_km/s": 7.63, "shear_sound_speed_of_a_polycrystal_in_km/s": 4.24, "Debye_mean_of_the_sound_speeds_in_km/s": 4.51, "highest_sound_speed_in_any_direction_in_km/s": 9.43, "lowest_sound_speed_in_any_direction_in_km/s": 2.81, "acoustic_impedance_of_a_polycrystal_in_MRayl": 46.1, "Debye_temperature_from_the_elastic_constants_in_K": 640, "least_lattice_thermal_conductivity_at_300_K_by_Cahill's_model_in_W/(m_K)": 1.52, "lattice_thermal_conductivity_at_300_K_by_Slack's_formula_in_W/(m_K)": 45.6}, "structure": {"cell": {"a": 3.163, "c": 6.375}, "sites": [["V", "3a", 0, 0, 0], ["O", "3b", 0, 0, 0.5]], "relaxed_in": "vdW-DF-cx", "starting_structure": "a calculated one from the Materials Project"}, "notes_on_the_results": {"notes": ["Sound, from the elastic constants by VASP's vdW-DF-cx: in a polycrystal 7.63 km/s lengthwise and 4.24 in shear, from a bulk modulus of 207 GPa, a shear modulus of 109 GPa and a density of 6.04 g/cm³. Its acoustic impedance is 46.1 MRayl.", "The three waves' speeds in km/s are 8.48, 6.18 and 2.81 along a; 6.63, 4.96 and 4.96 along c. Over all directions they range from 2.81 to 9.43.", "Debye temperature: 640 K, from a mean speed of 4.51 km/s, which is over the single crystal's directions and weights the slowest waves most.", "Cahill's model gives 1.52 W/(m K) at 300 K for the conductivity that its lattice would have as a glass, which is roughly the least that it could have.", "Slack's formula gives 46 W/(m K) at 300 K, for 2 atoms in the primitive cell and a Grüneisen parameter of 1.63, which is only guessed from Poisson's ratio, 0.28. No scattering of phonons was calculated."]}, "run_times": {"this_calculation": ["The learned potential PET-OMat, finite-difference Hessian to precondition DFT's relaxation, 5 runs (4 atoms): 1 s each on 4 vCPUs (AMD EPYC), summing to 5 s.", "VASP, vdW-DF-cx relaxation in a fixed cell for the elastic constants, 5 runs (4 atoms, 1,600 k-points, spin-polarised, 1 step): 76 s to 2.6 min each on 16 vCPUs (Intel Xeon), summing to 9.4 min.", "Together these used 2.5 vCPU-hours."]}}